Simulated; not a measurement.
{"formula": "BaGaAsO", "space_group": "P6_3mc", "property": "spin–orbit splittings at the band edges", "method": {"name": "r²SCAN with spin–orbit coupling", "program": "dft", "known_error": "In our tests on 11 semiconductors with no atom heavier than tellurium, r²SCAN's split-off energies were typically 5% under the measured ones (in Carrier and Wei, arXiv:cond-mat/0403409), while its gaps are usually too narrow, and its spin splittings have had only one test against measurement (Sakano et al., arXiv:1205.3005)."}, "notes": ["The bands, and so the gap, were made self-consistent with spin–orbit coupling, with no atom moved.", "The remaining notes are on the crystal's structure and ground state.", "The gap in r²SCAN is typically 20 to 30% too narrow, by our tests."], "structure": {"cell": {"a": 4.153, "c": 12.34}, "sites": [["Ba", "2b", "1/3", "2/3", 0], ["Ga", "2a", 0, 0, 0.222], ["As", "2b", "1/3", "2/3", 0.2901], ["O", "2a", 0, 0, 0.0718]], "relaxed_in": "r²SCAN", "starting_structure": "a guess, made by putting other elements into another crystal's structure, and relaxing or resizing it with learned potentials"}, "values": {"r²SCAN_gap_without_the_coupling_eV": 1.35, "r²SCAN_gap_with_the_coupling_eV": 1.25, "valence_top_at": "Γ", "conduction_bottom_at": "Γ", "valence_spin_splitting_meV": 0, "valence_spin_splitting_coefficient_α_eV_Å": "under 0.05", "conduction_spin_splitting_meV": 0, "conduction_spin_splitting_coefficient_α_eV_Å": 0.13}, "ground_state": {"method": "r²SCAN", "program": "dft", "energy_above_hull_meV_per_atom": 0, "magnetic_order": "none"}, "notes_on_the_results": {"notes": ["Without the coupling, neither edge is a threefold level that lies clear of the other bands, so no split-off energy is given.", "Spins at the valence edge: the band's two branches lie within 1 meV of each other. Near Γ they have no splitting that is linear in k, or one with a coefficient under 0.05 eV Å.", "Spins at the conduction edge: the band's two branches lie within 1 meV of each other. Near Γ they part by 2αk, with a linear coefficient α of 0.13 eV Å across [0 0 1] and next to nothing along it. The spins circle round the point at right angles to k, in Rashba's pattern. Their component along any one axis makes up at most 50% of their squared length, with each direction of k weighted by its splitting squared. Rashba's pattern makes up 100% of the spins' squared length, with the same weights."]}, "run_times": {"this_property": ["r²SCAN+SOC single point with band energies (8 atoms, 72 k-points, with a search for the band edges over many further k-points): 14 s on 16 vCPUs (AMD EPYC)."]}}